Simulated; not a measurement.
{"material": "amorphous Si₁₈Se₃₉S₂₈Te₁₅", "family": "infrared chalcogenide glasses", "design": {"base": "Se", "second": "Si", "second_percent": 18, "third": "Te", "third_percent": 15, "fourth": "S", "fourth_percent": 28}, "nominal_atomic_percent": {"S": 28.0, "Se": 39.0, "Si": 18.0, "Te": 15.0}, "method": "One cell of this glass, which learned potentials quenched from the melt and DFT then relaxed. One cell's values scatter about the glass's. The melts were cooled under a load, which was chosen to bring six trial glasses near their measured densities. So fast a quench leaves more disorder than a real glass has, and the composition may really crystallise or unmix. VASP then calculated the cells in r²SCAN+rVV10 at one k-point, without spin. A cell counts as relaxed if no force is over 0.15 eV/Å. A learned potential proposes how the ions follow a strain or a field, and directions in which it slides are pinned. That can leave one cell's modulus a fifth too high. The moduli are Voigt's averages, an upper bound. Neighbours are counted within 0.4 Å of the sum of their covalent radii but not across four-membered rings, and their means are over the atoms. The mean bond length averages each kind of bond's median. The formation energy is from the elements' crystals and molecules, whose runs had their own cutoff and k-meshes, with no correction. The electrons' responses are plain r²SCAN's. The spectrum is of independent electrons on a finer mesh, with the empty bands raised by HSE06's shift. Tauc's line is fitted where α is 100,000 to 400,000 per cm. The index is at 1550 nm, from that spectrum alone. The index leaves out the defects' absorption, below the Tauc gap or under 0.25 eV in r²SCAN. A nearly gapless cell's index can be a fifth from the others'.", "check_against_measurements": {"summary": "Against measurements on chalcogenide films and glasses, this method's mean error, and its root-mean-square error in a change, were: density 3% low and 4% (32 cases, and 1 with no value); Young's modulus 14% low and 20% (32 cases); index 7% high and 11% (18 cases); dielectric constant κ 4% high and 24% (8 cases, and 2 with no value); Tauc gap 22% low and 29% (27 cases). Over amorphous materials of all sorts, they were 1% high and 2% for 50 bond lengths, and 1% high and 13% for 53 coordination numbers. Between like materials the Tauc gap did no better than predicting no change. There were too few cases to judge dielectric constant κ. No formation energy or thermal conductivity was compared.", "properties": {"density": {"bar": "met", "least_change_taken_as_resolved": "10%"}, "Young's modulus": {"bar": "missed, with an error in a change of 20%, against a bar of 13% and 44% for predicting no change", "least_change_taken_as_resolved": "22%"}, "refractive index": {"bar": "missed, with an error in a change of 11%, against a bar of 3.5% and 22% for predicting no change", "least_change_taken_as_resolved": "13%"}, "mean bond length": {"bar": "missed, with an error in a change of 2.7% among films, against a bar of 2% and 22% for predicting no change", "least_change_taken_as_resolved": "4%"}, "mean coordination number": {"bar": "missed, with an error in a change of 13% (15% among films), against a bar of 10% and 69% for predicting no change", "least_change_taken_as_resolved": "17%"}}, "failed": {"Tauc gap, between like materials": "an error in a change of 29%, against a bar of 9% and 24% for predicting no change"}}, "atoms_in_the_cell": {"S": 28, "Se": 39, "Si": 18, "Te": 15}, "density_g_per_cm3": 3.526, "youngs_modulus_gpa": 11.937, "mean_coordination": 2.36, "mean_bond_length_angstrom": 2.303, "formation_energy_ev_per_atom": -0.243, "refractive_index": 2.5, "tauc_gap_ev": 1.081, "bulk_modulus_gpa": 11.577, "shear_modulus_gpa": 4.494, "electronic_dielectric_constant": 6.064, "hse06_gap_between_levels_at_gamma_ev": 1.136, "failures": [], "structure_from_the_learned_potential": {"cubic_cell_side_angstrom": 14.394, "positions_angstrom": {"S": [[1.016, 7.941, 1.372], [13.009, 11.937, 14.087], [8.889, 0.62, 5.351], [1.532, 10.661, 9.468], [4.235, 5.391, 8.277], [6.389, 3.006, 4.252], [6.362, 14.026, 2.981], [2.854, 8.981, 4.159], [1.522, 6.516, 6.942], [9.032, 5.508, 3.729], [5.268, 6.611, 11.423], [4.92, 12.161, 9.138], [10.293, 9.042, 4.305], [9.768, 1.15, 13.101], [11.218, 3.996, 7.564], [3.86, 9.66, 11.503], [14.046, 4.077, 10.871], [12.131, 3.489, 4.03], [7.191, 9.1, 10.049], [8.862, 8.131, 1.128], [7.855, 11.906, 5.254], [4.498, 11.861, 4.746], [9.906, 13.411, 1.259], [1.786, 7.156, 10.209], [11.44, 8.058, 13.326], [8.487, 2.379, 1.955], [5.677, 0.121, 6.468], [6.306, 3.322, 11.299]], "Se": [[7.128, 5.395, 11.456], [2.06, 12.234, 12.978], [9.713, 4.984, 14.038], [13.297, 12.229, 10.73], [2.032, 11.486, 2.024], [8.004, 9.299, 8.054], [2.18, 6.083, 1.729], [0.946, 3.336, 12.499], [10.029, 6.775, 9.938], [6.812, 13.456, 13.534], [3.063, 0.852, 4.055], [4.213, 8.992, 7.883], [9.658, 12.686, 8.102], [13.841, 9.169, 6.242], [3.56, 4.597, 4.688], [9.398, 11.267, 1.735], [0.974, 12.121, 5.459], [12.045, 6.41, 2.07], [6.808, 11.02, 13.545], [12.975, 10.092, 2.548], [5.012, 2.132, 0.89], [14.306, 1.1, 2.269], [8.049, 7.092, 7.172], [5.994, 10.325, 1.238], [11.916, 4.249, 13.749], [13.247, 7.167, 5.103], [0.292, 9.144, 12.575], [9.126, 1.875, 9.779], [6.765, 8.467, 3.829], [4.275, 8.79, 0.611], [11.536, 12.541, 4.782], [1.922, 2.788, 7.544], [3.202, 3.544, 11.882], [2.319, 13.138, 7.118], [2.323, 0.551, 10.403], [0.929, 3.102, 1.637], [6.459, 5.46, 1.535], [9.894, 12.113, 12.165], [12.016, 0.772, 12.827]], "Si": [[1.859, 9.156, 10.963], [3.678, 10.486, 9.546], [10.975, 10.835, 3.352], [11.999, 12.892, 12.462], [7.854, 6.922, 2.578], [2.598, 11.101, 4.191], [0.01, 11.41, 12.566], [3.893, 13.742, 5.572], [2.771, 4.788, 6.831], [9.569, 13.041, 5.845], [2.555, 9.275, 2.044], [12.089, 8.201, 3.454], [2.955, 7.146, 8.412], [6.524, 1.695, 2.552], [9.093, 13.597, 13.678], [7.657, 4.117, 2.918], [7.109, 13.905, 4.991], [10.523, 6.975, 0.44]], "Te": [[12.384, 7.567, 9.398], [6.017, 6.87, 5.664], [12.061, 2.213, 6.169], [11.914, 9.746, 7.72], [13.055, 5.955, 12.172], [3.888, 5.702, 13.151], [10.942, 0.283, 9.066], [4.619, 13.906, 10.81], [8.887, 3.599, 7.889], [6.947, 2.388, 13.476], [0.984, 1.751, 5.389], [9.099, 8.47, 11.596], [1.147, 4.621, 3.744], [11.815, 1.778, 2.414], [1.33, 0.295, 12.783]]}}, "structure_relaxed_by_dft": {"cubic_cell_side_angstrom": 14.443, "positions_angstrom": {"S": [[0.859, 8.298, 1.366], [13.229, 11.769, 14.148], [8.834, 0.737, 5.76], [1.455, 10.508, 9.338], [4.184, 5.262, 8.097], [6.448, 3.13, 4.407], [6.479, 14.112, 3.264], [2.786, 9.172, 4.109], [1.434, 6.369, 6.8], [9.085, 5.649, 3.714], [5.176, 6.386, 11.45], [4.809, 11.961, 8.853], [10.196, 9.128, 4.301], [9.939, 1.063, 13.164], [12.004, 4.133, 7.324], [3.812, 9.494, 11.324], [14.08, 3.819, 10.949], [12.131, 3.489, 3.759], [7.018, 8.917, 10.132], [8.913, 8.147, 1.033], [7.754, 12.085, 5.728], [4.417, 11.958, 4.985], [9.839, 13.556, 1.427], [1.73, 6.974, 10.092], [11.48, 7.997, 13.248], [8.568, 2.406, 2.166], [5.509, 0.307, 6.634], [6.489, 3.155, 11.624]], "Se": [[7.088, 5.319, 11.74], [2.188, 12.006, 12.938], [9.885, 4.888, 14.206], [13.332, 12.152, 10.795], [2.074, 11.796, 2.074], [7.78, 9.371, 8.143], [2.029, 6.465, 1.71], [0.97, 3.022, 12.503], [9.798, 6.612, 10.086], [6.876, 13.588, 13.615], [3.192, 0.796, 3.86], [4.11, 8.818, 7.722], [9.768, 12.96, 8.517], [13.71, 9.15, 6.522], [3.513, 4.692, 4.405], [9.262, 11.486, 2.054], [0.861, 12.251, 5.499], [12.162, 6.654, 2.06], [6.667, 11.174, 13.429], [12.945, 10.401, 2.821], [5.157, 2.069, 1.043], [0.168, 1.416, 1.833], [8.007, 7.254, 7.095], [6.011, 10.301, 1.069], [12.128, 4.223, 14.011], [13.217, 7.3, 5.104], [0.24, 8.972, 12.435], [9.889, 2.36, 9.818], [6.692, 8.529, 3.678], [4.102, 8.998, 0.509], [11.418, 12.614, 5.148], [1.963, 2.674, 7.182], [3.251, 3.41, 12.084], [2.097, 13.503, 7.099], [2.59, 0.416, 10.46], [0.888, 3.595, 1.328], [6.484, 5.446, 1.564], [9.988, 12.004, 12.455], [12.171, 0.589, 13.127]], "Si": [[1.795, 8.992, 10.817], [3.593, 10.313, 9.38], [10.886, 11.012, 3.587], [12.121, 12.769, 12.625], [7.887, 6.987, 2.492], [2.543, 11.293, 4.253], [0.087, 11.256, 12.536], [3.815, 13.906, 5.621], [2.773, 4.727, 6.588], [9.494, 13.199, 6.258], [2.479, 9.561, 2.026], [12.062, 8.403, 3.505], [2.862, 6.986, 8.282], [6.612, 1.727, 2.784], [9.171, 13.62, 13.83], [7.707, 4.205, 3.018], [7.069, 14.079, 5.326], [10.598, 6.998, 0.379]], "Te": [[12.147, 7.302, 9.476], [6.024, 6.938, 5.55], [12.326, 2.226, 5.888], [11.595, 9.488, 7.812], [13.068, 5.761, 12.153], [3.793, 5.646, 13.253], [11.348, 0.452, 9.061], [4.757, 13.597, 10.647], [9.676, 3.964, 7.833], [7.198, 2.473, 13.828], [1.02, 1.786, 4.958], [8.999, 8.502, 11.625], [1.03, 4.809, 3.645], [12.064, 1.734, 2.156], [1.494, 0.009, 12.832]]}}, "run_times": ["melt and quench on a learned NEP in LAMMPS, and an anneal on PET-MAD-S 1.6, 6 runs (100 atoms): 921 to 1,184 s each on 4 vCPUs (AMD EPYC).", "r²SCAN+rVV10 relaxation in VASP, 6 runs (100 atoms): 690 to 1,596 s each on 16 vCPUs (AMD EPYC, Intel Xeon).", "r²SCAN response to a field in VASP, with no result, 2 runs: 133 to 136 s each on 16 vCPUs (AMD EPYC).", "r²SCAN+rVV10 elastic constants in VASP, 6 runs (100 atoms): 1,099 to 4,825 s each on 16 vCPUs (AMD EPYC, Intel Xeon).", "HSE06 levels in VASP, 4 runs (100 atoms): 205 to 1,073 s each on 16 vCPUs (AMD EPYC, Intel Xeon).", "r²SCAN optical spectrum in VASP, 4 runs (100 atoms): 534 to 983 s each on 16 vCPUs (AMD EPYC).", "r²SCAN response to a field in VASP, 2 runs (100 atoms): 2,849 to 5,214 s each on 16 vCPUs (AMD EPYC).", "r²SCAN+rVV10 force constants in VASP, 2 runs (100 atoms): 930 to 979 s each on 16 vCPUs (AMD EPYC)."]}